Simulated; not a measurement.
{"formula": "BaCuSi2As3", "space_group": "Pnma", "property": "orbital make-up of the electronic states", "method": {"name": "r²SCAN, with Löwdin's projections of the states", "program": "our DFT code", "known_error": "In our tests on 61 crystals, our DFT code and VASP agreed within 0.05 eV on a centre and 1 point on a share nine times in ten, but another choice of orbitals often changes a share by 10 to 60% of itself, and typically moves a centre by 0.1 eV, or by 0.3 for an early metal's d and 0.7 for a metal's p."}, "notes": ["Our DFT code projects the states on free atoms' orbitals, made orthogonal by Löwdin's method, and our own script averages over energy, so counts and shares are approximate.", "A shell's centre is the mean energy of the middle 80% of its filled states, over all its element's atoms, and its marks are the means around their 10% and 90% points. Its count includes its share of the bonds, so a formally empty shell has one too.", "The shares of the highest filled and the lowest empty state are means over any states that are degenerate with them. Those within 0.3 eV can differ, since a flatter band nearby can outweigh that state.", "The rest of the states lies in shells that aren't named, such as most elements' outer s, or in no orbital, as between the atoms. Most metals' empty p shells aren't projected on, so their neighbours' counts and shares take in part of that weight.", "The empty d shell of Ba is projected on for the shares, and not for the counts.", "The d shell of Ba is wide enough to take in part of the neighbours' states, so its weight in the filled states can be too high.", "These states are calculated without spin–orbit coupling, which would split Ba 5p."], "values": {"filled_shells": {"Ba 5p": {"electrons_per_atom": 6.0, "centre_eV": -13.65, "lower_mark_eV": -13.9, "upper_mark_eV": -12.9}, "Cu 3d": {"electrons_per_atom": 9.8, "centre_eV": -2.52, "lower_mark_eV": -3.6, "upper_mark_eV": -1.3}, "Si 3p": {"electrons_per_atom": 2.6, "centre_eV": null, "lower_mark_eV": null, "upper_mark_eV": -1.4}, "As 4s": {"electrons_per_atom": 1.7, "centre_eV": -10.48, "lower_mark_eV": -13.0, "upper_mark_eV": -4.9}, "As 4p": {"electrons_per_atom": 4.0, "centre_eV": -2.74, "lower_mark_eV": -6.3, "upper_mark_eV": -0.6}}, "shares_within_0.3_eV_of_the_valence_band_top_percent": {"As 4p": 62, "Si 3p": 13, "Ba 5d": 7, "Cu 3d": 6, "As 4s": 1, "the rest": 10}, "shares_within_0.3_eV_of_the_conduction_band_bottom_percent": {"Si 3p": 28, "Ba 5d": 25, "As 4p": 17, "As 4s": 5, "Cu 3d": 4, "the rest": 21}, "shares_of_the_highest_filled_state_percent": {"As 4p": 63, "Si 3p": 17, "Ba 5d": 5, "Cu 3d": 4, "As 4s": 1, "the rest": 10}, "shares_of_the_lowest_empty_state_percent": {"Si 3p": 30, "Ba 5d": 26, "As 4p": 13, "As 4s": 6, "Cu 3d": 4, "the rest": 21}}, "structure": {"cell": {"a": 13.529, "b": 10.498, "c": 4.562}, "sites": [["Ba", "4c", 0.247, 0.25, 0.0009], ["Cu", "4c", 0.0378, 0.25, 0.5584], ["Si", "8d", 0.0151, 0.5604, 0.7886], ["As", "4c", 0.4275, 0.25, 0.5129], ["As", "8d", 0.1325, 0.0513, 0.4984]], "relaxed_in": "r²SCAN", "starting_structure": "a calculated one from the Open Quantum Materials Database"}, "ground_state": {"method": "r²SCAN", "program": "our DFT code", "energy_above_hull_meV_per_atom": 2, "magnetic_order": "none"}, "notes_on_the_results": {"notes": ["Part of Si 3p lies far down, among the s bands, which pull its lower mark down to −11.4 eV, and can pull its centre too, which comes out at −4.94 eV, so neither is given as a value.", "Energies are from the valence-band top, and states are counted down to −12 eV, or −17 for Ba 5p, Si 3p, As 4s and As 4p. A shell may have gaps between its marks, so its centre is a mean and needn't be a level. Weight in a distant band can pull a mark far out, and the centre too.", "The highest energy at which Ba 5p holds most of the states is −13.37 eV, with no empty range between that and the next filled states.", "The remaining notes are on the crystal's structure and ground state.", "At its size, the gap in r²SCAN is typically 20 to 40% too narrow, by our tests, and can be under half the real one."]}, "run_times": {"this_property": ["Our DFT code, r²SCAN single point with density of states, 2 runs (28 atoms, 63 k-points, 288-point k-mesh for the density of states): 83 s to 1.9 min each on 16 vCPUs.", "Of these, the runs added for the analysis of the shells (methods run: r²SCAN) used 22 vCPU-minutes.", "Of these, the runs added for the analysis of the band edges (methods run: r²SCAN) used 30 vCPU-minutes.", "A calculation may also rest on runs that weren't added for it."]}}